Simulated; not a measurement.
{"formula": "La2Zn", "space_group": "C2/m", "property": "orbital make-up of the electronic states", "method": {"name": "r²SCAN, with Löwdin's projections of the states", "program": "our DFT code", "known_error": "In our tests on 61 crystals, our DFT code and VASP agreed within 0.05 eV on a centre and 1 point on a share nine times in ten, but another choice of orbitals often changes a share by 10 to 60% of itself, and typically moves a centre by 0.1 eV, or by 0.3 for an early metal's d and 0.7 for a metal's p."}, "notes": ["Our DFT code projects the states on free atoms' orbitals, made orthogonal by Löwdin's method, and our own script averages over energy, so counts and shares are approximate.", "A shell's centre is the mean energy of the middle 80% of its filled states, over all its element's atoms, and its marks are the means around their 10% and 90% points. Its count includes its share of the bonds, so a formally empty shell has one too.", "In our tests against measurement (in arXiv:1505.05245 and arXiv:2007.11150), r²SCAN put the d states of Zn and Cd 1.6 to 3.2 eV too high.", "Energies are from the Fermi level, and states are counted down to −12 eV, or −17 for La 5d and Zn 3d. A shell may have gaps between its marks, so its centre is a mean and needn't be a level. Weight in a distant band can pull a mark far out, and the centre too.", "Densities of states are of both spins, and are converged to about 5%, except beside narrow peaks and in dips. Those at the Fermi level are averaged over about 0.1 eV, so beside a steep edge they take in its tail.", "The rest of the states lies in shells that aren't named, such as most elements' outer s, or in no orbital, as between the atoms. Most metals' empty p shells aren't projected on, so their neighbours' counts and shares take in part of that weight.", "The d shell of La is wide enough to take in part of the neighbours' states, so its weight in the filled states and at the Fermi level can be too high.", "The f shell of La is empty in the free atom, so its count is mixed in from other states, and its weight in the filled states and at the Fermi level depends much on the projection."], "values": {"filled_shells": {"La 5d": {"electrons_per_atom": 2.5, "centre_eV": -1.07, "lower_mark_eV": -3.4, "upper_mark_eV": -0.2}, "La 4f": {"electrons_per_atom": 0.1, "centre_eV": -0.72, "lower_mark_eV": -2.8, "upper_mark_eV": -0.1}, "Zn 3d": {"electrons_per_atom": 9.9, "centre_eV": -7.2, "lower_mark_eV": -7.4, "upper_mark_eV": -7.1}}, "states_at_the_fermi_level_per_eV_per_atom": 0.92, "mean_states_per_eV_per_atom_in_ranges_from_the_fermi_level": {"−1.5 to 0 eV": 1.09, "−0.3 to 0 eV": 0.99, "0 to 0.3 eV": 1.22, "0 to 1.5 eV": 1.33}, "shares_at_the_fermi_level_percent": {"La 5d": 74, "La 4f": 8, "the rest": 18}, "states_at_the_fermi_level_per_eV_per_atom_of_its_element": {"La 5d": 1.02, "La 4f": 0.11, "Zn 3d": 0.012}}, "structure": {"cell": {"a": 12.464, "b": 3.766, "c": 9.169, "beta": 123.09}, "sites": [["La", "4i", 0.0842, 0, 0.3462], ["La", "4i", 0.3411, 0, 0.942], ["Zn", "4i", 0.3762, 0, 0.3475]], "relaxed_in": "r²SCAN", "starting_structure": "a calculated one from the Alexandria database"}, "ground_state": {"method": "r²SCAN", "program": "our DFT code", "energy_above_hull_meV_per_atom": 57, "magnetic_order": "none"}, "notes_on_the_results": {"notes": ["Within 1.5 eV of the Fermi level the density of states, per eV and atom and averaged over about 0.1 eV, is highest (1.56) at +1.10 eV. Within 1.5 eV of the Fermi level it is lowest (0.73) at the lower end of that range.", "The remaining notes are on the crystal's structure and ground state.", "The crystal lies 57 meV per atom above another structure of this formula, one built by analogy with a form of La₂Mg, in space group I4/mmm."]}, "run_times": {"this_property": ["Our DFT code, r²SCAN single point with density of states (6 atoms, 10×10×10 k-mesh, 19×19×19 k-mesh for the density of states): 3.5 min on 16 vCPUs (Intel Xeon)."]}}